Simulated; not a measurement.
{"formula": "Ag2Cr2USe6", "space_group": "C2/m", "property": "magnetic ground state among collinear orders", "method": {"name": "r²SCAN", "program": "dft", "known_error": "On compounds of Ce, Yb and the actinides in our tests, it told rightly whether a magnet has a net moment or is an antiferromagnet in 29 of 41, and gave moments to 30 of 43 that have no magnetic order. Its competing phases and elements may have used any of our builds. Put on one zero, their energies agreed within 0.13 meV per atom in nine of ten, but about one magnetic run in fifty ended in another state."}, "notes": ["The moments are spins alone, and a site's is that within a sphere whose radius is about 0.4 of its atom's shortest bond.", "A label such as Se1 counts that element's sites, in the structure's order.", "The values with spin–orbit coupling rest on a further run, with no atom moved and the spins started along c. All the others leave it out. A small change in an actinide's spin doesn't show that the coupling matters little.", "The polarisation is averaged over about 0.1 eV.", "A partly filled 5f shell has several states in r²SCAN, and a calculation can end in one that is up to 0.1 eV per atom above the lowest, with another gap and another ranking of the magnetic orders.", "The moments on uranium are the spins alone, without the orbital moment, which opposes the spin and is usually as large or larger. The real moments on uranium, and their order, may be quite different, or they may vanish.", "Without a U, r²SCAN can turn an insulating sulfide or selenide with moments into a metal, as r²SCAN did GaV₄S₈ in our tests, though most such metals had no gap in HSE06 either.", "r²SCAN can give a metal moments that are too large, or that the real one lacks, and can choose the wrong order."], "caution": "Some of these results are doubtful; see the notes after them.", "values": {"magnetic_order": "ferromagnetic", "kind_of_order_is_decided_in_this_method": false, "net_moment_μB_per_formula_unit": 8.0, "magnetisation_T": 0.37, "site_moments_μB": {"Cr": 3.08, "U": 1.94, "Se1": -0.12, "Se2": -0.13}, "spin_polarisation_at_fermi_level_percent": 100, "whole_band_gap_of_the_insulating_spin_eV": 1.6, "with_spin_orbit": {"sizes_of_spin_moments_μB": {"Cr": 3.09, "U": 1.77}, "net_spin_moment_μB_per_formula_unit": 7.91}, "without_it_on_the_same_k_points": {"sizes_of_spin_moments_μB": {"Cr": 3.08, "U": 1.93}, "net_spin_moment_μB_per_formula_unit": 8.0}, "list_of_orders": [{"order": "parallel spins", "energy_meV_per_magnetic_atom": 0}, {"order": "spins opposed in none of the Cr–U pairs at 3.80 Å, none of the Cr–Cr pairs at 3.82 Å and all at 6.76 Å", "energy_meV_per_magnetic_atom": 2.2}, {"order": "spins opposed in none of the Cr–U pairs at 3.80 Å, 2/3 of the Cr–Cr pairs at 3.82 Å and none at 6.76 Å", "energy_meV_per_magnetic_atom": 33}, {"order": "Cr opposed to U (spins opposed in all of the Cr–U pairs at 3.80 Å, none of the Cr–Cr pairs at 3.82 Å and none at 6.76 Å)", "energy_meV_per_magnetic_atom": 69}]}, "structure": {"cell": {"a": 6.57, "b": 11.513, "c": 6.762, "beta": 102.48}, "sites": [["Ag", "4g", 0, 0.1267, 0], ["Cr", "4h", 0, 0.3342, 0.5], ["U", "2c", 0, 0, 0.5], ["Se", "4i", 0.3148, 0, 0.2755], ["Se", "8j", 0.2263, 0.1832, 0.7244]], "relaxed_in": "r²SCAN", "starting_structure": "a calculated one from the Alexandria database"}, "ground_state": {"method": "r²SCAN", "program": "dft", "energy_above_hull_meV_per_atom": 17}, "notes_on_the_results": {"notes": ["By their coarse meshes of k-points, the list's energies can be several meV off.", "The magnetic order is undecided, since the lowest states are too close to rank with confidence. One of them has opposed spins and no net moment, and the values are for another.", "This is the lowest state found from 17 collinear starts. The list's distances and energies, per Cr or U atom, are from rougher runs with fewer k-points, on the structure relaxed from parallel spins. With the full k-points, and relaxed only where that promised a gain, the best other state lies 2.1 meV per Cr or U atom higher. The list leaves out further states, from +35 up.", "The ground state's Fermi level lies about 0.5 eV above a gap of about 0.3 eV, with 1 electron between them for every 11 atoms. It is a half-metal, with its gap in the minority spin. r²SCAN puts the filled 5f levels of uranium too high and the empty ones too low, which can close a gap, and then makes its magnetic order and spin polarisation unreliable."]}}